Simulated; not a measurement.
{"formula": "BaCaAl", "space_group": "I4mm", "property": "core-level shift in X-ray photoemission", "of": {"line": "Ba 3d", "reference": "barium, in space group 229"}, "method": {"name": "r²SCAN without spin–orbit coupling, with a core electron lifted to the Fermi level on one atom in a supercell of 36 atoms, and the valence electrons relaxed (ΔSCF). Our own script subtracts the reference crystal's result", "program": "VASP 6.6.1", "known_error": "Our only tests on magnets were ten lines of Fe, Co, Ni, NiO, Co₃Sn₂S₂, CuBi₂O₄ and VN (to which r²SCAN gives moments), of which divalent Cu's lay 1.5 eV below the measured one, and the others from 0.7 below to 0.4 above, while in ionic oxides without moments most lines were about 1 eV too high."}, "notes": ["The spins were started in the crystal's antiferromagnetic order. The reference, barium, is calculated with no moments allowed, so any shift includes what the moments themselves do.", "A positive shift is a higher binding energy than the reference's. The initial-state part is from the level's depth in the ground state, and the screening part is positive where the hole is screened less well than in the reference. Satellites, vibrations and surfaces are left out.", "The level's depth is from the crystal's own cell, and the screening part from two runs of the supercell with the same settings, with the hole and without. There the hole's atom is a species of its own, and the others may have softer PAW files.", "The reference was calculated at its measured structure."], "caution": "The crystal's structure or ground state is in some doubt; see the notes after the results.", "values": {"binding_energy_from_the_fermi_level_eV": 780.07, "binding_energy_shift_eV": -0.43, "initial_state_part_eV": -0.49, "screening_part_eV": 0.06, "counted_from": "the Fermi level", "reference_counted_from": "the Fermi level"}, "structure": {"cell": {"a": 3.94, "c": 14.602}, "sites": [["Ba", "2a", 0, 0, 0], ["Ca", "2a", 0, 0, 0.2636], ["Al", "2a", 0, 0, 0.6531]], "relaxed_in": "r²SCAN", "starting_structure": "a calculated one from the Alexandria database"}, "ground_state": {"method": "r²SCAN", "program": "our DFT code", "energy_above_hull_meV_per_atom": 75, "magnetic_order": "antiferromagnetic"}, "notes_on_the_results": {"notes": ["The remaining notes are on the crystal's structure and ground state.", "Only some starts reach its moments, and DFT often gives such a metal moments that the real one lacks, so this one's may not be real."]}, "run_times": {"this_property": ["VASP, r²SCAN ground state with its core levels, 2 runs: 29 s (1 atom, 15×15×15 k-mesh) and 4.1 min (6 atoms, 400 k-points, spin-polarised) on 16 vCPUs (Intel Xeon).", "VASP, r²SCAN ΔSCF core-level binding energy from a ground state and a core-hole run, 2 runs (3×3×3 k-mesh): 5.8 min (27 atoms) and 22 min (36 atoms, spin-polarised) on 16 vCPUs (AMD EPYC).", "Together these used 8.7 vCPU-hours.", "Its runs, timed or not, include those on its reference."]}}